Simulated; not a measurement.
{"formula": "Ba6PtTi5O18", "space_group": "P3m1", "property": "spin–orbit splittings at the band edges", "method": {"name": "r²SCAN with spin–orbit coupling", "program": "dft", "known_error": "In our tests on 11 semiconductors with no atom heavier than tellurium, r²SCAN's split-off energies were typically 5% under the measured ones (in Carrier and Wei, arXiv:cond-mat/0403409), while its gaps are usually too narrow, and its spin splittings have had only one test against measurement (Sakano et al., arXiv:1205.3005)."}, "notes": ["The bands, and so the gap, were made self-consistent with spin–orbit coupling, with no atom moved.", "Coordinates of k are in the reciprocal axes of the conventional cell.", "The remaining notes are on the crystal's structure and ground state.", "In our tests on compounds of Rh, Ir, Pd, Pt or Au with oxygen or a halogen, the gap in r²SCAN was typically 30 to 50% narrower than HSE06's, which may itself be too wide.", "With spin–orbit coupling a gap in r²SCAN is usually too narrow, so it needn't be nearer the real one than the gap without."], "structure": {"cell": {"a": 5.732, "c": 14.091}, "sites": [["Ba", "1a", 0, 0, 0], ["Ba", "1a", 0, 0, 0.3074], ["Ba", "1b", "1/3", "2/3", 0.1535], ["Ba", "1b", "1/3", "2/3", 0.6533], ["Ba", "1c", "2/3", "1/3", 0.4965], ["Ba", "1c", "2/3", "1/3", 0.8077], ["Pt", "1a", 0, 0, 0.7487], ["Ti", "1a", 0, 0, 0.5526], ["Ti", "1b", "1/3", "2/3", 0.3987], ["Ti", "1b", "1/3", "2/3", 0.9012], ["Ti", "1c", "2/3", "1/3", 0.0541], ["Ti", "1c", "2/3", "1/3", 0.2448], ["O", "3d", 0.1664, 0.8336, 0.4882], ["O", "3d", 0.1707, 0.8293, 0.8313], ["O", "3d", 0.4973, 0.5027, 0.3281], ["O", "3d", 0.5, 0.5, 0.9908], ["O", "3d", 0.8161, 0.1839, 0.1596], ["O", "3d", 0.8487, 0.1513, 0.6566]], "relaxed_in": "r²SCAN", "starting_structure": "a calculated one from the Materials Project"}, "values": {"r²SCAN_gap_without_the_coupling_eV": 2.33, "r²SCAN_gap_with_the_coupling_eV": 2.16, "valence_top_at": "M", "conduction_bottom_at": "near k = (0.02, 0.01, 0.5)", "valence_spin_splitting_meV": 0, "valence_spin_splitting_coefficient_α_eV_Å": "under 0.05", "conduction_spin_splitting_meV": 10, "conduction_spin_splitting_coefficient_α_eV_Å": 0.12}, "ground_state": {"method": "r²SCAN", "program": "dft", "energy_above_hull_meV_per_atom": 0, "magnetic_order": "none"}, "notes_on_the_results": {"notes": ["Without the coupling, the conduction edge at A has three levels within 46 meV. With it, the second pair of levels there lies 46 meV higher than the first, and the third 61 meV higher. The closest fit to one threefold level has a split-off energy of 31 meV. That doesn't count as a value, since unrelated levels can fit so small an energy by chance.", "Without the coupling, the valence edge isn't a threefold level that lies clear of the other bands, so it gets no split-off energy.", "Spins at the valence edge: the band's two branches lie within 1 meV of each other. Near M they have no splitting that is linear in k, or one with a coefficient under 0.05 eV Å. The fit gives about 0.044, which is too small to be resolved here.", "Spins at the conduction edge: the band's two branches lie 9.9 meV apart. The edge lies 0.042 Å⁻¹ from A, where time reversal makes them meet, and 2.9 meV lower than the band there. Near A they part by 2αk, with a linear coefficient α of 0.12 eV Å across [0 0 1] and next to nothing along it. The spins circle round the point at right angles to k, in Rashba's pattern. Their component along any one axis makes up at most 50% of their squared length, with each direction of k weighted by its splitting squared. Rashba's pattern makes up 100% of the spins' squared length, with the same weights."]}, "run_times": {"this_property": ["r²SCAN+SOC single point with band energies (30 atoms, 36 k-points, with a search for the band edges over many further k-points): 2.0 min on 16 vCPUs (AMD EPYC)."]}}